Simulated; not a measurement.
{"formula": "YPt4Zn", "space_group": "F-43m", "property": "optical response and colour of a metal", "method": {"name": "r²SCAN", "program": "dft", "known_error": "In our tests on 21 metals, its reflectance near 633 nm missed the measured one by 4 percentage points in the median, but by 19 to 28 in copper, TiN and AuAl₂, and in an earlier test by 38 in VN."}, "notes": ["The spectrum is that of independent particles, without local fields or spin–orbit coupling. The free electrons' damping isn't calculated, but taken as 0.1 eV. The transitions between bands are smeared by 0.1 eV, and their lifetimes, which would smooth peaks and dips, are left out.", "A reflectance is a flat surface's at normal incidence, and the colour is that of its mirror reflection in daylight. They and ε are means over polarisations. The film is free-standing and has that mean ε, and the sunlight is AM1.5G. The sphere is far smaller than the wavelength, and a value for a range is a mean over photon energy. The dip is the lowest clear local minimum from 390 to 750 nm, and its place is only rough.", "The lowest plasmon is taken as the first energy at which ε₁ rises through zero with an ε₂ under 2, or under 5 if that zero is sharp. The strongest peak of energy loss can lie far higher. Over 8 eV ε₁ often grazes zero, so the plasmon can be many eV wide, and another zero could have counted. Its energy hasn't been tested against measurement."], "structure": {"cell": {"a": 7.502}, "sites": [["Y", "4a", 0, 0, 0], ["Pt", "16e", 0.6243, 0.6243, 0.6243], ["Zn", "4c", 0.25, 0.25, 0.25]], "relaxed_in": "r²SCAN", "starting_structure": "a calculated one from the Alexandria database"}, "values": {"unscreened_plasma_energy_of_free_electrons_eV": 4.3, "lowest_plasmon_eV": 10.43, "interband_onset_eV": null, "reflectance_percent": {"450 nm": 59, "550 nm": 56, "633 nm": 55, "650 nm": 55}, "permittivity_at_633_nm": {"ε1": 2.7, "ε2": 24}, "dip_in_reflectance": {"wavelength_nm": 740, "reflectance_percent": 48}, "interband_ε2": {"0.5 eV": 55, "0.75 eV": 51, "1 eV": 49, "1.25 eV": 32, "1.5 eV": 19, "2 eV": 23, "3 eV": 12, "5 eV": 7.6}, "colour_CIELAB": {"L*": 80, "a*": -1, "b*": -4, "C*": 4}, "sunlight_absorbed_by_an_opaque_piece_percent": 40, "daylight_through_a_10_nm_film_percent": 17, "absorption_of_a_small_sphere_in_water_um2_per_um3": {"400 to 700 nm": 13, "700 to 1350 nm": 5.3}, "mean_interband_ε2_from_800_to_2500_nm": 39}, "ground_state": {"method": "r²SCAN", "program": "dft", "energy_above_hull_meV_per_atom": 101, "magnetic_order": "none"}, "notes_on_the_results": {"notes": ["The mean ε₁ first rises through zero at 0.64 eV, but with an ε₂ of 38 that is too damped to count as a plasmon. The lowest zero that is sharp, or has little loss, is the plasmon at 10.43 eV.", "Up to 8 eV, the mean ε₂ of the transitions between bands has local peaks of 55 at 0.9 eV and 26 at 2.4 eV. It is already over 1 at 0.3 eV, the lowest energy that is looked at, so no onset is given. A clear window, in which it stays under 1 just above the plasmon, is looked for only where the plasmon lies under 5 eV.", "Between 0.5 and 5 eV, a small sphere of it in water absorbs with its most prominent peak at 1.58 eV, where its cross-section for each volume is 9.0 μm² per μm³ and ε is 0.88 + 18i. By 5 eV that cross-section has risen further, to 69. The sphere's plasmon needs ε₁ near −3.5 and a small ε₂."]}, "run_times": {"this_property": ["r²SCAN single point with independent-particle optics (6 atoms, 8×8×8 k-mesh, 105 bands, k·p interpolation between the k-points): 39 s on 4 vCPUs (AMD EPYC)."]}}